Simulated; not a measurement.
{"formula": "HgSiTe3", "space_group": "C2/m", "property": "Bader charges", "method": {"name": "r²SCAN+rVV10, with Bader's analysis of the density", "program": "our DFT code", "known_error": "In our tests on over 100 crystals, our DFT code's and VASP's mean charges of an element differed by 0.01 e in the median, and by about 0.3 e at most, in perchlorates, where our DFT code's match a calculation with all the electrons."}, "notes": ["Sites are numbered by element in the order of the structure's list, and are given only where an element's atoms differ by 0.05 e or more.", "A Bader charge is not an oxidation state: in a salt it's usually smaller, and in an alloy it also counts how the atoms share the space.", "Our own script averages the atoms' charges, and gives any maximum of the density on a bond between two like atoms of a non-metal or metalloid to those atoms.", "The values leave out spin–orbit coupling.", "The remaining notes are on the crystal's structure and ground state.", "Without spin–orbit coupling, a narrow gap in r²SCAN+rVV10 of a compound of Sb, Te, Hg or Tl can be too wide as well as too narrow."], "structure": {"cell": {"a": 12.361, "b": 7.745, "c": 8.703, "beta": 127.29}, "sites": [["Hg", "4g", 0, 0.2512, 0], ["Si", "4i", 0.3558, 0, 0.2884], ["Te", "4h", 0, 0.2497, 0.5], ["Te", "4i", 0.1564, 0, 0.2988], ["Te", "4i", 0.3073, 0, 0.9607]], "relaxed_in": "r²SCAN+rVV10", "starting_structure": "a calculated one from the Alexandria database"}, "values": {"mean_charges_e": {"Hg": 0.19, "Si": 0.88, "Te": -0.36}, "charges_of_unlike_sites_e": {"Te1": -0.47, "Te2": -0.24, "Te3": -0.36}, "mean_basin_volumes_Å3": {"Hg": 29.0, "Si": 15.9, "Te": 40.3}}, "ground_state": {"method": "r²SCAN+rVV10", "program": "our DFT code", "energy_above_hull_meV_per_atom": 41, "magnetic_order": "none"}, "run_times": {"this_property": ["Our DFT code, r²SCAN+rVV10 single point with Bader charges (10 atoms, 5×5×5 k-mesh): 21 s on 16 vCPUs (Intel Xeon)."]}}